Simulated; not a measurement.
{"material": "ZrO2 with Ti on 6.25% of the cation sites, as a (111) film at +2% biaxial strain", "wanted": "its permittivity, stiffness and piezoelectric constants", "series": ["Fluorite oxides with 2 Ti on cation sites, in a cell of 32 formula units, as a (111) film at +2% strain: the host changes", "ZrO2 with 2 X on cation sites, in a cell of 32 formula units, as a (111) film at +2% strain: the element X changes", "ZrO2 with 2 Ti on cation sites, in a cell of 32 formula units, as a (111) film: the strain changes", "ZrO2 with n Ti on cation sites, in a cell of 32 formula units, as a (111) film at +2% strain: the number n changes"], "method": "Plane-wave PAW DFT in our DFT code, at 0 K, in a neutral periodic cell of 32 formula units, Zr30Ti2O64, with a smooth cutoff centred at 570 eV (510 in HSE06). Structures were searched with the learned potential PET-MAD, and relaxed on the forces of r²SCAN+rVV10. The cations are in one fixed quasi-random arrangement. The search for the tetragonal phase leans against forms in which Hf and Zr lose their eighth bond, so such a form can lie lower. The film is a bulk cell with no surfaces, whose plane is held at this strain from the same composition's stress-free polar phase (positive is tensile). It can stretch and shear out of that plane. The other phases are clamped to that plane, each in the lowest of the orientations that fit it best. One that wasn't found may last in an orientation that fits less well. Values in r²SCAN, PBEsol and LDA are each relaxed again in that functional, on its own lattice. Gaps are between the last filled and the first empty level on four k-points that include Γ, after a search for lower electronic states, and HSE06's are on the r²SCAN+rVV10 structures. Optical permittivities and Born charges are by perturbation theory, on k-points that our DFT code refines. The ions' harmonic response, the stiffness and the Berry phases are by finite differences on the k-point (¼, ¼, ¼).", "definitions": "Permittivities are relative and at fixed strain, stiffnesses are at fixed field, and piezoelectric constants are the proper ones. All are those of one domain, with no part from moving walls, hopping defects or a change of phase. Axes 1, 2 and 3 are x, y and z, which lie along or near each cell's a, b and c. In the polar phase a is the long axis, and c points along the polarisation as counted from the fluorite structure. The tetragonal phase has a cell like the fluorite's, and its fourfold axis is that of its largest shift, which is usually a. d33f is along the normal of the film, with the plane across it clamped. A mean is a third of the trace. Stiffnesses are the slopes of the stress in the strained state, and C13 is that of σ3. The effective polar frequency is that at which one vibration with all the Born charges' strength would give the ions' part of the permittivity. The shifts are means along axis 3, for a field or a strain along it, and linearity is tested only there. Coordinations are Hoppe's effective ones.", "known_errors": ["Mean errors of r²SCAN+rVV10 against measurements at room temperature, with marks that were set beforehand: monoclinic and polar fluorites' static permittivity, 17% on 4 values (mark 25%); bulk yttria-stabilised zirconia's static permittivity, 21% on 4 values (mark 20%) and 44% on 1 change with doping, which misses; doped tetragonal and cubic films' static permittivity, 41% on 6 values (mark 25%), which misses; yttria-stabilised zirconia's optical permittivity, 9% on 1 value (mark 10%).", "For HfO2 and its alloys alone, the sizes were off by these amounts: static permittivity −31 to +145% (8 values).", "For ZrO2 and its alloys alone, the sizes were off by these amounts: static permittivity −11 to +27% (6 values); optical permittivity +9% (1 value).", "Laboratories differ by up to about half on these permittivities. Stiffnesses, piezoelectric constants, strained films and uncompensated vacancies weren't checked against measurements.", "Against denser k-meshes, in one or two doped cells, the semilocal permittivities, stiffnesses and e33 moved by 0.2% at most, and the shears' e by under 2%, but the one k-point splits tetragonal HfO2's two equal principal values by up to 6%.", "In 16 polar cells VASP, along our DFT code's patterns of shifts, differed on average by 2.9% in the ions' part of ε33, 3.7% in e33 and 0.6% in C33.", "In 3 doped hafnias, the standard deviation between two or three quasi-random arrangements was 0 to 2% in the monoclinic phase's mean static permittivity, 1 to 5% in the polar one's, 18 to 39% in the tetragonal one's and 7 to 43% in e33.", "In 5 doped zirconias, the standard deviation between two or three quasi-random arrangements was 0 to 1% in the monoclinic phase's mean static permittivity, 1 to 10% in the polar one's, 2 to 7% in the tetragonal one's and 3 to 32% in e33."], "doubts": ["Some of these results are doubtful; see the notes after them."], "phases": {"polar orthorhombic (Pca2₁)": {"mean_static_permittivity": {"r²SCAN+rVV10": 30.2, "r²SCAN": 31.7, "PBEsol": 31.9, "LDA": 29.9}, "static_permittivity_normal_to_the_film": {"r²SCAN+rVV10": 29.7, "r²SCAN": 31.5, "PBEsol": 30.9, "LDA": 28.7}, "static_permittivity_11_22_33": {"r²SCAN+rVV10": [23.0, 32.4, 35.0], "r²SCAN": [23.0, 34.6, 37.5], "PBEsol": [25.1, 34.7, 36.0], "LDA": [24.0, 32.6, 33.1]}, "mean_optical_permittivity": {"r²SCAN+rVV10": 5.12, "r²SCAN": 5.09, "PBEsol": 5.6, "LDA": 5.6}, "e33_C_per_m2": {"r²SCAN+rVV10": -1.98, "r²SCAN": -2.01, "PBEsol": -1.86, "LDA": -2.15}, "e31_C_per_m2": {"r²SCAN+rVV10": -3.31, "r²SCAN": -3.83, "PBEsol": -3.13, "LDA": -2.74}, "e32_C_per_m2": {"r²SCAN+rVV10": -2.53, "r²SCAN": -2.58, "PBEsol": -2.42, "LDA": -2.47}, "e15_C_per_m2": {"r²SCAN+rVV10": -0.55, "r²SCAN": -0.65, "PBEsol": -0.57, "LDA": -0.51}, "e24_C_per_m2": {"r²SCAN+rVV10": 0.76, "r²SCAN": 0.76, "PBEsol": 0.8, "LDA": 0.76}, "d33f_pm_per_V": {"r²SCAN+rVV10": -0.55, "r²SCAN": -0.42, "PBEsol": -0.16, "LDA": 0.2}, "C11_C22_C33_GPa": {"r²SCAN+rVV10": [247, 356, 362], "r²SCAN": [205, 352, 359], "PBEsol": [246, 343, 349], "LDA": [287, 360, 359]}, "C23_C13_C12_GPa": {"r²SCAN+rVV10": [109, 60, 82], "r²SCAN": [109, 46, 68], "PBEsol": [107, 64, 83], "LDA": [109, 76, 99]}, "C44_C55_C66_GPa": {"r²SCAN+rVV10": [77, 52, 96], "r²SCAN": [74, 36, 86], "PBEsol": [72, 48, 92], "LDA": [76, 57, 106]}, "gap_eV": {"r²SCAN+rVV10": 3.45, "r²SCAN": 3.5, "PBEsol": 3.04, "LDA": 3.01, "HSE06": 4.72}, "lattice_constants_A": {"r²SCAN+rVV10": [5.328, 5.076, 5.095], "r²SCAN": [5.352, 5.087, 5.108], "PBEsol": [5.31, 5.065, 5.081], "LDA": [5.255, 5.032, 5.04]}, "what_explains_them_in_r²SCAN+rVV10": {"angles_deg": [91.6, 91.3, 91.2], "volume_per_cation_site_A3": 34.42, "density_g_per_cm3": 5.815, "by_element": {"Ti": {"coordination": 5.4, "bond_A": 1.978, "bader_charge_e": 2.35, "mean_born_charge_e": 5.34, "shift_against_O_pm_per_MV_per_cm": 1.35, "shift_against_O_pm_per_percent_of_strain": -1.58}, "Zr": {"coordination": 6.5, "bond_A": 2.146, "bader_charge_e": 2.69, "mean_born_charge_e": 5.4, "shift_against_O_pm_per_MV_per_cm": 1.24, "shift_against_O_pm_per_percent_of_strain": -1.37}, "O": {"coordination": 3.2, "bond_A": 2.133, "bader_charge_e": -1.34, "mean_born_charge_e": -2.7}}, "mean_stress_in_the_plane_GPa": 5.0, "anions'_mean_polar_shift_A": 0.237, "effective_polar_frequency_per_cm": 276, "ions'_part_of_the_permittivity_33": {"linear": 29.9, "between fields of ±1 MV/cm": 30.0}, "with_the_ions_clamped": {"e33_C_per_m2": 0.62, "C33_GPa": 417}, "ions'_part_of_e33_C_per_m2": {"linear": -2.61, "between strains of ±0.5%": -2.61}}}, "tetragonal (P4₂/nmc)": {"orientation": "It has its fourfold axis at about 55° to the film's normal.", "mean_static_permittivity": {"r²SCAN+rVV10": 51.1, "r²SCAN": 54.9, "PBEsol": 51.1, "LDA": 43.3}, "static_permittivity_normal_to_the_film": {"r²SCAN+rVV10": 32.8, "r²SCAN": 34.7, "PBEsol": 34.5, "LDA": 30.4}, "static_permittivity's_principal_values": {"r²SCAN+rVV10": [18.6, 41.1, 93.5], "r²SCAN": [18.5, 43.7, 102.4], "PBEsol": [20.1, 43.4, 90.0], "LDA": [20.4, 37.7, 71.7]}, "mean_optical_permittivity": {"r²SCAN+rVV10": 5.11, "r²SCAN": 5.08, "PBEsol": 5.58, "LDA": 5.6}, "gap_eV": {"r²SCAN+rVV10": 3.84, "r²SCAN": 3.85, "PBEsol": 3.4, "LDA": 3.38, "HSE06": 5.13}, "lattice_constants_A": {"r²SCAN+rVV10": [5.253, 5.083, 5.103], "r²SCAN": [5.276, 5.093, 5.115], "PBEsol": [5.231, 5.071, 5.093], "LDA": [5.172, 5.037, 5.057]}, "share_of_Hf_and_Zr_with_eight_bonds_of_those_that_vacancies_allow": {"r²SCAN+rVV10": 0.73, "r²SCAN": 0.6, "PBEsol": 0.67, "LDA": 0.67}, "what_explains_them_in_r²SCAN+rVV10": {"angles_deg": [91.4, 92.1, 92.0], "volume_per_cation_site_A3": 34.01, "density_g_per_cm3": 5.884, "by_element": {"Ti": {"coordination": 4.9, "bond_A": 1.932, "bader_charge_e": 2.35, "mean_born_charge_e": 5.23, "shift_against_O_pm_per_MV_per_cm": 1.12}, "Zr": {"coordination": 6.3, "bond_A": 2.139, "bader_charge_e": 2.69, "mean_born_charge_e": 5.41, "shift_against_O_pm_per_MV_per_cm": 2.88}, "O": {"coordination": 3.1, "bond_A": 2.122, "bader_charge_e": -1.34, "mean_born_charge_e": -2.7}}, "mean_stress_in_the_plane_GPa": 2.3, "anions'_mean_tetragonal_shift_along_a_b_c_A": [0.32, 0.0, 0.04], "effective_polar_frequency_per_cm": 204, "ions'_part_of_the_permittivity_33": {"linear": 63.0, "between fields of ±1 MV/cm": 65.0}}}, "monoclinic (P2₁/c)": {"orientation": "It has its long axis (when stress-free) at about 55° to the film's normal, its twofold axis at about 55° to the film's normal and the normal within its obtuse angle.", "mean_static_permittivity": {"r²SCAN+rVV10": 22.9, "r²SCAN": 23.4, "PBEsol": 23.7, "LDA": 22.2}, "static_permittivity_normal_to_the_film": {"r²SCAN+rVV10": 23.8, "r²SCAN": 24.3, "PBEsol": 24.5, "LDA": 22.9}, "static_permittivity's_principal_values": {"r²SCAN+rVV10": [18.6, 24.5, 25.5], "r²SCAN": [18.5, 25.3, 26.3], "PBEsol": [18.9, 25.6, 26.6], "LDA": [18.2, 23.6, 24.8]}, "mean_optical_permittivity": {"r²SCAN+rVV10": 5.16, "r²SCAN": 5.12, "PBEsol": 5.62, "LDA": 5.61}, "gap_eV": {"r²SCAN+rVV10": 3.61, "r²SCAN": 3.59, "PBEsol": 3.23, "LDA": 3.25, "HSE06": 4.86}, "lattice_constants_A": {"r²SCAN+rVV10": [5.123, 5.321, 4.956], "r²SCAN": [5.147, 5.331, 4.969], "PBEsol": [5.109, 5.314, 4.94], "LDA": [5.058, 5.279, 4.902]}, "what_explains_them_in_r²SCAN+rVV10": {"angles_deg": [90.3, 95.4, 90.7], "volume_per_cation_site_A3": 33.62, "density_g_per_cm3": 5.953, "by_element": {"Ti": {"coordination": 6.1, "bond_A": 2.025, "bader_charge_e": 2.35, "mean_born_charge_e": 5.22, "shift_against_O_pm_per_MV_per_cm": 1.04}, "Zr": {"coordination": 6.7, "bond_A": 2.138, "bader_charge_e": 2.68, "mean_born_charge_e": 5.35, "shift_against_O_pm_per_MV_per_cm": 0.64}, "O": {"coordination": 3.4, "bond_A": 2.127, "bader_charge_e": -1.33, "mean_born_charge_e": -2.67}}, "mean_stress_in_the_plane_GPa": -1.7, "effective_polar_frequency_per_cm": 331, "ions'_part_of_the_permittivity_33": {"linear": 19.4, "between fields of ±1 MV/cm": 19.5}}}}, "changes": {"from": "ZrO2 with Ti on 6.25% of the cation sites, as a (111) film at 0% biaxial strain", "the polar phase's static permittivity normal to the film": {"r²SCAN+rVV10": 2.6, "r²SCAN": 3.2, "PBEsol": 2.4, "LDA": 2.4, "methods_agree_on_the_sign": "yes"}, "the polar phase's e33, in C/m²": {"r²SCAN+rVV10": 0.19, "r²SCAN": 0.01, "PBEsol": 0.13, "LDA": -0.19, "methods_agree_on_the_sign": "no"}, "the polar phase's d33 with its plane clamped, in pm/V": {"r²SCAN+rVV10": 1.74, "r²SCAN": 2.54, "PBEsol": 1.69, "LDA": 1.53, "methods_agree_on_the_sign": "yes"}, "the tetragonal phase's static permittivity normal to the film, with its fourfold axis at about 55° to the film's normal": {"r²SCAN+rVV10": -5.2, "r²SCAN": -6.0, "PBEsol": -6.1, "LDA": -7.1, "methods_agree_on_the_sign": "yes", "note": "In at least one method the other case's tetragonal cell is far from its pure phase."}}, "r²SCAN+rVV10_structure_of_the_polar_phase": {"cell_A": [[10.654, -0.133, -0.15], [-0.085, 10.15, -0.15], [-0.085, -0.133, 10.189]], "fractional_positions": {"Ti": "0.9720 0.0003 0.9946; 0.7771 0.5071 0.7391", "Zr": "0.9845 0.9896 0.4995; 0.0134 0.7639 0.7549; 0.0157 0.7586 0.2446; 0.9797 0.4888 0.9956; 0.9903 0.4927 0.4989; 0.0107 0.2551 0.7435; 0.0139 0.2547 0.2478; 0.7641 0.9932 0.7511; 0.7670 0.9971 0.2463; 0.7385 0.7538 0.9983; 0.7355 0.7605 0.4986; 0.7686 0.4932 0.2537; 0.7313 0.2613 0.9977; 0.7381 0.2631 0.5079; 0.4879 0.9877 0.0011; 0.4862 0.9904 0.5015; 0.5102 0.7519 0.7459; 0.5161 0.7534 0.2482; 0.4815 0.4869 0.0047; 0.4855 0.4911 0.5035; 0.5118 0.2558 0.7496; 0.5177 0.2568 0.2535; 0.2652 0.9939 0.7555; 0.2681 0.9919 0.2521; 0.2361 0.7563 0.0047; 0.2341 0.7582 0.5032; 0.2621 0.4955 0.7524; 0.2644 0.4903 0.2518; 0.2347 0.2511 0.9994; 0.2379 0.2558 0.5011", "O": "0.8578 0.8594 0.8713; 0.8865 0.8596 0.6227; 0.8598 0.8598 0.3697; 0.8976 0.8673 0.1164; 0.9291 0.5971 0.8243; 0.8187 0.5945 0.5791; 0.9335 0.5961 0.3297; 0.8215 0.5971 0.0816; 0.8450 0.3707 0.8666; 0.8921 0.3656 0.6232; 0.8642 0.3575 0.3734; 0.8872 0.3554 0.1203; 0.9308 0.0964 0.8361; 0.8252 0.1012 0.5851; 0.9334 0.0942 0.3276; 0.8199 0.0926 0.0696; 0.6095 0.8811 0.8735; 0.6370 0.8951 0.6229; 0.6121 0.8913 0.3741; 0.6436 0.8869 0.1227; 0.6851 0.6394 0.8179; 0.5698 0.6610 0.5708; 0.6821 0.6549 0.3251; 0.5717 0.6543 0.0726; 0.5944 0.3740 0.8900; 0.6458 0.3990 0.6405; 0.6151 0.3919 0.3847; 0.6374 0.3919 0.1320; 0.6776 0.1505 0.8266; 0.5728 0.1609 0.5744; 0.6853 0.1575 0.3285; 0.5731 0.1515 0.0827; 0.3576 0.8582 0.8765; 0.3872 0.8605 0.6278; 0.3617 0.8576 0.3769; 0.3947 0.8591 0.1264; 0.4313 0.5935 0.8294; 0.3216 0.5973 0.5801; 0.4334 0.5911 0.3269; 0.3181 0.5927 0.0801; 0.3497 0.3614 0.8768; 0.3890 0.3612 0.6275; 0.3626 0.3586 0.3772; 0.3873 0.3539 0.1276; 0.4312 0.0950 0.8315; 0.3220 0.0951 0.5789; 0.4344 0.0947 0.3297; 0.3188 0.0898 0.0746; 0.1030 0.8987 0.8890; 0.1356 0.8938 0.6313; 0.1116 0.8904 0.3806; 0.1493 0.8767 0.1373; 0.1778 0.6597 0.8260; 0.0703 0.6583 0.5794; 0.1809 0.6528 0.3290; 0.0699 0.6496 0.0753; 0.1024 0.3895 0.8723; 0.1397 0.3915 0.6231; 0.1131 0.3900 0.3737; 0.1367 0.3813 0.1231; 0.1793 0.1583 0.8197; 0.0714 0.1567 0.5724; 0.1820 0.1562 0.3221; 0.0660 0.1368 0.0720"}}, "notes_on_the_results": {"doubts": ["In every method the tetragonal cell has distorted with the cell's own period, and only 60 to 73% of the Hf and Zr that could have eight bonds keep them. That can halve its permittivity."]}, "run_times": ["one phase's search with PET-MAD, and its r²SCAN+rVV10 relaxations in our DFT code, 3 runs (96 atoms): 182 to 256 s each on 4 vCPUs (AMD EPYC).", "one phase's search with PET-MAD, and its r²SCAN+rVV10 relaxations in our DFT code, 3 runs (96 atoms): 153 to 259 s each on 8 vCPUs (AMD EPYC).", "one phase's r²SCAN+rVV10 relaxations in our DFT code as a clamped film, with starts and steps from PET-MAD, 3 runs (96 atoms): 239 to 538 s each on 8 vCPUs (AMD EPYC, Intel Xeon).", "r²SCAN+rVV10 relaxations and responses to fields and strains, for 3 phases, in our DFT code (96 atoms): 2,965 s on 16 vCPUs (Intel Xeon).", "the phases relaxed again in r²SCAN, in our DFT code, with steps from PET-MAD (96 atoms): 151 s on 8 vCPUs (AMD EPYC).", "r²SCAN relaxations and responses to fields and strains, for 3 phases, in our DFT code (96 atoms): 1,340 s on 16 vCPUs (AMD EPYC).", "the phases relaxed again in PBEsol, in our DFT code, with steps from PET-MAD (96 atoms): 112 s on 8 vCPUs (AMD EPYC).", "PBEsol relaxations and responses to fields and strains, for 3 phases, in our DFT code (96 atoms): 1,543 s on 16 vCPUs (Intel Xeon).", "the phases relaxed again in LDA, in our DFT code, with steps from PET-MAD (96 atoms): 288 s on 8 vCPUs (Intel Xeon).", "LDA relaxations and responses to fields and strains, for 3 phases, in our DFT code (96 atoms): 1,489 s on 16 vCPUs (AMD EPYC 9755).", "HSE06 single points in our DFT code, with a search for lower electronic states (96 atoms): 491 s on 16 vCPUs (AMD EPYC)."]}